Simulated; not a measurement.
{"formula": "Ra2PaAs3", "space_group": "C2/m", "property": "electric field gradients and quadrupole couplings", "method": {"name": "r²SCAN+rVV10", "program": "dft", "known_error": "In our tests on 74 crystals, 83 quadrupole couplings of various elements lay typically 10% from the measured ones, and within 25% four times in five, though small ones can be far off."}, "notes": ["The gradients are for atoms at rest. Vzz is the tensor's principal value of largest size. A coupling is the size of eQVzz/h, for the isotope's tabulated quadrupole moment Q (Stone, IAEA, INDC(NDS)-0833, 2021). A site's number counts its element's sites in the structure's order.", "Spin–orbit coupling is left out, which can move the gradients at and beside Pa. In our tests it moved some heavy elements' by next to nothing, and Bi's in Bi₂Se₃ by over half.", "The remaining notes are on the crystal's structure and ground state.", "Nearly all the compounds of Ra from which the hull is built are copies of like elements' compounds, so a missing competing phase is likelier than usual.", "Few compounds of Pa have been made, so a missing competing phase is likelier than usual."], "caution": "Some of these results are doubtful; see the notes after them.", "structure": {"cell": {"a": 7.809, "b": 13.49, "c": 8.083, "beta": 108.88}, "sites": [["Ra", "2a", 0, 0, 0], ["Ra", "2d", 0, 0.5, 0.5], ["Ra", "4g", 0, 0.342, 0], ["Pa", "4h", 0, 0.1678, 0.5], ["As", "4i", 0.1915, 0, 0.7], ["As", "8j", 0.2425, 0.1879, 0.2944]], "relaxed_in": "r²SCAN+rVV10", "starting_structure": "a guess, made by putting other elements into another crystal's structure, with its cell estimated from like compounds, by learned potentials and a fit to DFT's volumes"}, "values": {"sites": {"Ra1": {"Vzz_1e21_V_per_m2": -32.4, "asymmetry": 0.42}, "Ra2": {"Vzz_1e21_V_per_m2": 27.4, "asymmetry": 0.05}, "Ra3": {"Vzz_1e21_V_per_m2": -23.4, "asymmetry": 0.23}, "Pa": {"Vzz_1e21_V_per_m2": null}, "As1": {"Vzz_1e21_V_per_m2": 2.18, "asymmetry": 0.9, "Vzz_axis": "at 51° to its shortest bond (to Pa)", "isotope": "75As", "quadrupole_coupling_size_MHz": 16.4, "highest_NQR_line_MHz": 9.22}, "As2": {"Vzz_1e21_V_per_m2": -1.9, "asymmetry": 0.99, "isotope": "75As", "quadrupole_coupling_size_MHz": 14.3, "highest_NQR_line_MHz": 8.22}}}, "ground_state": {"method": "r²SCAN+rVV10", "program": "dft", "energy_above_hull_meV_per_atom": 0, "magnetic_order": "none"}, "notes_on_the_results": {"notes": ["In 10²¹ V/m², Vzz comes out as +4.12 (asymmetry 0.16) at Pa. That isn't given as a value, since the f shell may be partly filled, and this calculation can't be relied on for which of its orbitals are filled.", "By Löwdin's projections, As1's p orbital along the axis of Vzz holds 1.24 electrons, and the two across it 1.27 each on average; As2's p orbital along the axis of Vzz holds 1.26 electrons, and the two across it 1.26 each on average. These counts move charge from anions to cations, so they compare only between sites with like neighbours, and to about 0.03 electron. In our tests an imbalance of under 0.2 electron followed the gradient poorly.", "We haven't compared a gradient at Ra1, Ra2 and Ra3 with measurement, so the known error doesn't cover it.", "Where the asymmetry is near 1, Vzz's sign and axis say little.", "The remaining notes are on the crystal's structure and ground state.", "At its size, the gap in r²SCAN+rVV10 is typically 20 to 40% too narrow, by our tests, and can be under half the real one."]}, "run_times": {"this_property": ["r²SCAN+rVV10 single point with electric field gradients (12 atoms, 96 k-points): 28 s on 16 vCPUs (Intel Xeon).", "r²SCAN+rVV10 single point (12 atoms, 96 k-points): 38 s on 16 vCPUs (Intel Xeon).", "Together these used 18 vCPU-minutes."]}}